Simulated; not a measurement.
{"formula": "CrCoIr2", "space_group": "Pmm2", "property": "plasma frequency and Fermi velocity", "method": {"name": "r²SCAN", "program": "The DFT code and BoltzTraP2 26.3.1", "known_error": "In our tests on 28 metals, its plasma frequencies missed the measured ones by 13% in the median and were mostly too high, most of all in the magnets Fe and FeSn, at 1.7 and 2.6 times the measured."}, "notes": ["BoltzTraP2 interpolated the bands from 594 irreducible k-points. The sums over the Fermi surface are at 300 K, without spin–orbit coupling. The plasma frequency is Drude's, unscreened. All electrons are taken to have one mean free path λ, which isn't calculated. Correlations that make electrons heavier are left out.", "These are the figures of the magnetic order that is given, and can change much with that order.", "The remaining notes are on the crystal's structure and ground state.", "r²SCAN puts the magnetic metals Cr, Fe and Co too low in energy beside many of their compounds, so one that has been made can seem unstable, most of all where that element is among its competing phases.", "r²SCAN can give a metal moments that are too large, or that the real one lacks, and can choose the wrong order."], "caution": "The crystal's structure or ground state is in some doubt; see the notes after the results.", "values": {"plasma_frequency_eV": 5.25, "rms_fermi_velocity_1e5_m_per_s": 4.34, "resistivity_times_mean_free_path_1e-16_ohm_m2": 8.18, "lowest_plasma_frequency_eV": 4.38, "highest_plasma_frequency_eV": 6.02, "resistivity_times_mean_free_path_along_best_axis_1e-16_ohm_m2": 6.46, "resistivity_times_mean_free_path_along_worst_axis_1e-16_ohm_m2": 11.7, "spin_polarisation_of_current_percent": -16}, "structure": {"cell": {"a": 2.739, "b": 4.197, "c": 4.525}, "sites": [["Cr", "1a", 0, 0, 0], ["Co", "1b", 0, 0.5, 0.3382], ["Ir", "1c", 0.5, 0, 0.4853], ["Ir", "1d", 0.5, 0.5, 0.8493]], "relaxed_in": "r²SCAN", "starting_structure": "a calculated one from the Open Quantum Materials Database"}, "ground_state": {"method": "r²SCAN", "program": "dft", "energy_above_hull_meV_per_atom": 113, "magnetic_order": "ferrimagnetic", "kind_of_order_is_decided_in_this_method": false}, "notes_on_the_results": {"notes": ["The plasma frequency is 6.02 eV along a, 5.24 along b and 4.38 along c, with a root mean square of 5.25.", "The resistivity times λ is 6.46 × 10⁻¹⁶ Ω m² along a, 7.93 along b and 11.7 along c, with a harmonic mean of 8.18.", "The mean plasma frequency is 3.40 eV for the majority spin and 4.00 eV for the minority spin, which add in squares. In these sums the two spins have 0.22 and 0.51 states per eV and atom, with root-mean-square velocities of 5.18 and 3.94 × 10⁵ m/s. With one relaxation time, the current's spin polarisation is 16%, in favour of the minority spin.", "The remaining notes are on the crystal's structure and ground state.", "Another structure of this formula, one from OQMD in space group Pmmn, lies 61 meV per atom below the crystal.", "The magnetic order is undecided, since the lowest states are too close to rank with confidence."]}, "run_times": {"this_property": ["r²SCAN single point with band energies, 3 runs (4 atoms, 4,096 k-points, spin-polarised): from 22 s (bands at 236 k-points) to 43 s (bands at 594 k-points) on 16 vCPUs, summing to 93 s.", "BoltzTraP2, band interpolation and Boltzmann transport, 2 runs (4 atoms): 16 s (13 bands, 236 irreducible k-points) and 23 s (14 bands, 594 irreducible k-points) on 4 vCPUs (AMD EPYC).", "Together these used 27 vCPU-minutes."]}}